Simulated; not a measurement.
{"formula": "Nb2O5", "space_group": "C2/c", "property": "point defect", "of": {"defect": "Cl on O's site", "site": ["O", "8f", 0.1099, 0.4453, 0.9733]}, "method": {"name": "r²SCAN supercell at one k-point, searched from several starting structures in PBEsol, relaxed in VASP, given its energies by single points in our DFT code, corrected for its size, and set against HSE06's band edges, with VASP's changes of energy in a larger supercell of 168 atoms", "program": "VASP 6.6.1 for the supercells' structures, with our DFT code for their energies, our DFT code for the band edges and the permittivity, and pydefect 0.10.1 for the correction", "known_error": "Twenty donors' levels were 0.15 eV from measured ones on average, but the seven deeper than 0.1 eV were 0.4 off and the worst 1.4; formation energies were 0.5 eV off for Schottky and Frenkel pairs, nearly all in halides, and a like calculation of neutral oxygen vacancies was 0.8 eV off; those tests had no larger supercell. All those tests but the oxygen vacancies' had VASP's energies for the supercells, and not our DFT code's. The cells weren't relaxed again in our DFT code, which would usually change the energies only slightly. A capture's relaxation and emission peak are more sensitive to that."}, "notes": ["Only the nearest neighbours are listed, so longer bonds may be left out. An element's sites are numbered in the order in which the structure lists them. In such a compound of Nb, HSE06's gap may be too wide as well as too narrow, and the levels' depths err with it. The edges' error also passes into the formation energies of charged states, and of those with a shallow or localised carrier.", "The remaining notes are on the crystal's structure and ground state.", "In a wide-gap oxide of Ti, V, Nb, Ta, Mo or W, the gap in r²SCAN is typically 0 to 15% below the measured edge of absorption, by our tests."], "values": {"host_band_gap_eV": 4.07, "stable_charges": [1, 0], "further_charges_may_be_stable": true, "transition_levels": [{"charges": "+1/0", "above_valence_band_eV": 3.52, "below_conduction_band_eV": 0.55, "kind": "electron localised at the defect"}], "formation_energy_with_fermi_level_at_valence_band_top_eV": {"+1": -2.01, "0": 1.51}, "formation_energy_with_fermi_level_in_mid_gap_eV": 0.02, "growth_for_these_energies": {"favours_the_defect": "most", "chemical_potentials_from_elements_at_0_K_eV": {"Cl": -1.6, "O": -3.2}, "in_equilibrium_with": ["solid Nb₁₂O₂₉ from the Materials Project", "solid Nb₃O₇Cl from the Materials Project"]}, "unpaired_electrons": {"+1": 0, "0": 1}, "capture_of_a_carrier": {"charge_before": 0, "captures": "hole", "zero_phonon_line_eV": 3.52, "relaxation_energy_eV": 0.58, "mean_phonon_energy_meV": 81, "huang_rhys_factor": 7.1, "classical_barrier_to_nonradiative_capture_eV": 3.76, "emission_peak_if_radiative_eV": 2.94, "emission_width_at_300_K_eV": 0.53}}, "structure": {"cell": {"a": 12.795, "b": 4.893, "c": 5.579, "beta": 104.56}, "sites": [["Nb", "8f", 0.1403, 0.2423, 0.251], ["O", "4e", 0, 0.1058, 0.25], ["O", "8f", 0.1099, 0.4453, 0.9733], ["O", "8f", 0.2055, 0.07, 0.6281]], "relaxed_in": "r²SCAN", "starting_structure": "a measured one from the Crystallography Open Database"}, "ground_state": {"method": "r²SCAN", "program": "our DFT code", "energy_above_hull_meV_per_atom": 0, "magnetic_order": "none"}, "notes_on_the_results": {"notes": ["Charges from +1 to −1 were calculated, in a supercell of 70 atoms whose images lie 9.7 Å apart. There, at one mean-value k-point, away from Γ, VASP relaxed 24 defect structures with PBEsol, and then, with r²SCAN, the best at each charge that the defect held. A relaxation stops, often at its first step in the second functional, once it is predicted to gain under 4 meV more in the first or 8 meV in the second, and that gain is counted. One that runs out of steps may have up to 50 meV left. The size correction (after Kumagai and Oba) uses a static permittivity of 17 to 58 by axis. Each of three sites of O had its own search through the charges. The numbers here are for the site O2, on which the defect costs least in r²SCAN, to within 0.05 eV, at a charge of 0.", "Aligned by the mean electrostatic potential, HSE06's valence-band top lies 0.70 eV below r²SCAN's, and its conduction-band bottom 0.35 eV above r²SCAN's, whose gap is 3.02 eV with the supercell's settings. Unless it is said below, a deep level stays put while those edges move, so its depth changes by that edge's shift.", "The formation energies and levels are from single points in our DFT code with r²SCAN, at the same k-point, on the structures that VASP relaxed: the perfect cell's and the defect's at charges of +1, 0 and −1, and also as the trapped electron distorts it. The elements' energies are our DFT code's too, as the chemical potentials are. The structures, the spins, the orbitals that decide which states count, the changes in the larger supercell and the relaxation that follows a capture are VASP's. So are r²SCAN's own gap and band edges above, and the energy by which the perfect crystal traps a carrier, which therefore compares only roughly with the energies here. Any other structure's energy is VASP's, plus the two codes' difference at the nearest of those charges.", "With r²SCAN, VASP also relaxed the states that are stable or nearly so in a larger supercell, of 168 atoms whose images lie 12.8 Å apart, and corrected them likewise. That changed their energies by −0.04 eV at +1 and −0.06 eV at 0 with the electron trapped. The results include those changes, while the structures, the relaxation that follows a capture and any other state's energy are the first cell's. Counting from the valence-band top, the first cell alone gave (+1/0) at 3.54 eV.", "At the level (+1/0) the electron is localised on a single Nb (one with 1 Cl and 5 O neighbours). Its energy is taken from the orbital that it fills, in the distorted cell with that orbital empty, since r²SCAN would spread it out, and moves with the conduction-band bottom from r²SCAN to HSE06. It isn't known whether the defect can turn negative, since no starting structure put a second electron into the first one's distortion.", "At a charge of +1, it has 2 Nb at 2.38 to 2.45 Å and 6 O at 2.72 to 2.87 Å, where O had 2 Nb at 1.80 to 2.07 Å and 4 O at 2.73 to 2.95 Å, and lies 0.5 Å off the site. At a charge of 0 the defect has the localised electron. 56% of its orbital is on one Nb, with 17% in all on two more Nb nearby. The first Nb's 5 bonds to O, of 1.89 to 2.12 Å, lengthen by between 0.00 and 0.07 Å, and its bond to Cl, of 2.38 Å, hardly changes.", "At a charge of 0 the defect can capture a hole from the valence-band top, which frees 3.52 eV. The atoms then move, by 1.3 amu^½ Å in mass-weighted distance, and give 0.58 eV to phonons, so the emission peaks at 2.94 eV. Of that relaxation, 0.28 eV is the correction for the cell's size, mostly for the ions' polarisation beyond it. The motion and its forces are only those within the cell. By the forces that set off that motion, the phonons' mean energy is 81 meV, and so the Huang–Rhys factor is 7.1. That makes the band 0.51 eV wide at half its height in the cold, and 0.53 eV at 300 K. The two states' parabolas cross 3.8 eV up, which is the classical barrier to capture without light. Any error in HSE06's gap passes into these energies. Stiff modes rule the phonons' mean energy, so the Huang–Rhys factor is a lower bound. The hole is taken from its band's edge, though by this method it first traps itself in this crystal, by 0.43 eV, which would lower the zero-phonon line by as much. In our tests in GaN, this method's emission peaks were 0.15 to 0.9 eV too low.", "The levels on the other sites are only for information, and are from r²SCAN's energies in the first supercell, counted from HSE06's valence-band top. On O1 it costs 0.15 eV less in mid-gap, and has (+1/0) at 3.75 eV. On O3 it costs 0.47 eV more in mid-gap, and has (+1/0) at 3.70 eV.", "Cl₂ and O₂ are taken as no richer than at 1000 K and 1 bar, and all else is at 0 K. With the Fermi level less than 2.01 eV above the valence-band top its energy is below zero, so it would form until it had pushed the Fermi level back."]}, "run_times": {"this_property": ["Our DFT code, r²SCAN single point, 6 runs: from 4 s (14 atoms, 60 k-points) to 86 s (70 atoms, 1 k-point, spin-polarised) on 4 vCPUs, summing to 3.5 min.", "Our DFT code, HSE06 single point with band energies (14 atoms, 36 k-points, bands at 7 k-points): 54 s on 16 vCPUs (AMD EPYC).", "Our DFT code, r²SCAN single point with band energies, 2 runs (14 atoms, 120 k-points): 5 s (bands at 4 k-points) and 21 s (bands at 15 k-points) on 4 vCPUs.", "Our DFT code, r²SCAN DFPT Γ-point phonons, permittivity and Born charges with their ground state (14 atoms, 60 k-points, 60-point k-mesh for the density and further k-points of its own for the field's response): 16 s on 16 vCPUs (AMD EPYC).", "pydefect, finite-size charge corrections, 36 runs: 2 to 4 s each on 4 vCPUs, summing to 84 s.", "Its runs, timed or not, include those on the perfect crystal, and any on an element, but not those behind its hull of competing phases."]}}